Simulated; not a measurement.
{"formula": "ZrNI", "space_group": "R-3m", "property": "Bader charges", "method": {"name": "r²SCAN+rVV10, with Bader's analysis of the density", "program": "our DFT code", "known_error": "In our tests on over 100 crystals, our DFT code's and VASP's mean charges of an element differed by 0.01 e in the median, and by about 0.3 e at most, in perchlorates, where our DFT code's match a calculation with all the electrons."}, "notes": ["A Bader charge is not an oxidation state: in a salt it's usually smaller, and in an alloy it also counts how the atoms share the space.", "Our own script averages the atoms' charges, and gives any maximum of the density on a bond between two like atoms of a non-metal or metalloid to those atoms.", "The values leave out spin–orbit coupling.", "The remaining notes are on the crystal's structure and ground state.", "A real form can lie above another if it is made at high pressure or temperature. DFT can also misrank two forms, as r²SCAN puts rutile above anatase, and hcp Co above bcc.", "With spin–orbit coupling a gap in r²SCAN+rVV10 is usually too narrow, so it needn't be nearer the real one than the gap without."], "caution": "The crystal's structure or ground state is in some doubt; see the notes after the results.", "values": {"mean_charges_e": {"Zr": 2.28, "N": -1.7, "I": -0.58}, "mean_basin_volumes_Å3": {"Zr": 11.9, "N": 14.1, "I": 37.2}}, "structure": {"cell": {"a": 3.724, "c": 31.555}, "sites": [["Zr", "6c", 0, 0, 0.207], ["N", "6c", 0, 0, 0.1392], ["I", "6c", 0, 0, 0.3899]], "relaxed_in": "r²SCAN+rVV10", "starting_structure": "a calculated one from the Materials Project"}, "ground_state": {"method": "r²SCAN+rVV10", "program": "our DFT code", "energy_above_hull_meV_per_atom": 13, "magnetic_order": "none"}, "notes_on_the_results": {"notes": ["The remaining notes are on the crystal's structure and ground state.", "The crystal lies 13 meV per atom above another structure of this formula, one from the Materials Project in space group Pmmn.", "At its size, the gap in r²SCAN+rVV10 is typically 20 to 40% too narrow, by our tests, and can be under half the real one."]}, "run_times": {"this_property": ["Our DFT code, r²SCAN+rVV10 single point with Bader charges (6 atoms, 432 k-points): 12 s on 4 vCPUs (AMD EPYC)."]}}